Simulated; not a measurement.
{"material": "amorphous SiO₂/largely crystalline HfO₂ with an oxide layer of 50% B and 50% Ca", "family": "dipole layers between amorphous silica and largely crystalline hafnia", "design": {"dopant": "Ca", "codopant": "B", "share": 50}, "added_cations_1e14_per_cm2": {"B": 3.63, "Ca": 3.63}, "method": "Learned potentials made this structure. NEP89 quenched the two films, and PET-MAD relaxed them, and then, with every mass set to 25 u, melted the middle of the stack at 5000 K, held it at 3200 K for 4.5 ps, cooled it to 1400 K in 9 ps and then to 100 K, and relaxed it. r²SCAN at 500 eV (PAW, Γ point, dipole correction) then relaxed it for up to 12 steps, towards 0.12 eV/Å. Atoms tagged 0 stayed where the potentials put them, and those tagged 2 moved as one body. The undoped stacks' and crystalline oxides' values were calculated beforehand in the DFT code, with the same PAW files. A threshold shift is the vacuum step of a blank, which is the same stack with a layer of HfO₂, less this stack's.", "check_against_measurements": "This method missed its check: for six elements, differences between mean shifts were 0.32 V off, where 0.25 was allowed and predicting no change gives 0.44. That supports a large change's direction, and not its size. The other quantities are unchecked. No measured shift was compared for B. No measured shift was compared for Ca.", "limits": "There is no silicon channel, gate metal or fixed charge, and the layer was put at the interface by hand. The potentials have no explicit long-range electrostatics. PET-MAD's energies favour large dipoles more than r²SCAN's do, so it probably exaggerates differences between layers. The slab's free faces can set its gap. The melt's height is fixed by an assumed volume for each oxide, which the added thickness mostly repeats.", "note": "This is one small glass. Its step scatters from glass to glass by 0.6 to 1.2 V, depending on the layer, so only the mean of many is a prediction. A state's shares are as the DFT code divides it among the atoms, and another division would give other shares.", "zero_of_the_shifts": "The blank only adds HfO₂ to HfO₂, which should shift nothing, yet its vacuum step lies 0.26 ± 0.05 V from that of the stack with no layer, for an unknown cause. So the zero of these shifts is unsure by about that much, and those from the blank were mostly more negative than the measured ones.", "threshold_shift_of_all_cells_V": {"mean": -0.657, "standard_error": 0.076, "cells": 128, "mean_from_the_stack_with_no_layer": -0.392}, "r2SCAN": {"vacuum_step_hafnia_less_silica_eV": -1.698, "slab_gap_eV": 4.141, "highest_filled_state_shares": {"Si": 0.0, "O": 0.92, "Hf": 0.04, "Ca": 0.04, "B": 0.0}, "lowest_empty_state_shares": {"Si": 0.0, "O": 0.39, "Hf": 0.61, "Ca": 0.0, "B": 0.0}, "threshold_shift_V": 0.294, "largest_force_left_eV_per_angstrom": 0.204, "dopants": {"B": {"effective_coordination_number": 2.96, "oxygen_bond_angstrom": 1.377, "share_of_its_oxygens_on_Si": 0.18, "share_of_its_oxygens_on_Hf": 0.73}, "Ca": {"effective_coordination_number": 4.86, "oxygen_bond_angstrom": 2.298, "share_of_its_oxygens_on_Si": 0.37, "share_of_its_oxygens_on_Hf": 0.74}}, "Si_O_Si_bridges": 43, "oxygens_on_one_Si": 10, "O_O_bonds": 0}, "structure_from_the_learned_potentials": {"cell_angstrom": [10.5, 10.5, 28.0], "elements": "Si O Si O O Si Si O Si O O O O Si O Si O O O O Si O Si O O Si Si Si O O O O Si O O Si O O O Si O O O Si O Si O O O O O O O Si Si O O O O O O O Si Si Si O Si O O Si O O O Hf O O O Hf Hf O Hf O O O O O O O O O O Hf O O O Hf O O O Hf O O O O O Hf O O O Hf O Hf O Hf Hf O Hf O O O O O Hf Hf O Hf Hf O O O Hf O Hf Hf O O Hf O O O Hf O Hf Hf O O O O Ca O O Ca O O Ca B B B B O Ca O", "tags": "000011000110111111111010000111101010110101001101010011001110000000001100122111212212122122211111112122112221221221221211122211112212211221222111111111111111111111", "positions_angstrom": [[4.75, 7.036, 8.362], [2.42, 5.132, 5.616], [0.911, 1.338, 5.881], [9.968, 1.146, 5.112], [7.223, 3.016, 11.802], [7.144, 5.407, 9.008], [4.015, 5.354, 5.994], [6.361, 6.863, 8.572], [9.177, 10.267, 5.545], [10.166, 8.228, 9.545], [7.714, 10.43, 14.782], [8.077, 5.046, 7.715], [9.615, 4.184, 14.513], [3.668, 1.237, 10.428], [4.751, 2.305, 11.035], [2.396, 9.046, 10.768], [10.303, 3.29, 10.763], [0.986, 9.633, 11.277], [4.331, 0.924, 8.941], [2.136, 8.803, 9.176], [1.653, 4.992, 8.94], [4.184, 5.686, 7.603], [3.388, 6.265, 11.007], [8.884, 2.545, 7.827], [4.571, 6.675, 5.206], [6.017, 2.934, 5.969], [1.333, 4.062, 6.21], [6.274, 2.803, 10.566], [2.547, 7.582, 11.528], [6.718, 6.494, 12.695], [3.518, 10.196, 11.048], [9.097, 10.41, 7.185], [0.37, 3.095, 14.472], [2.568, 8.235, 5.225], [2.156, 1.904, 10.745], [8.727, 3.839, 6.854], [10.333, 1.181, 12.122], [6.806, 1.519, 9.608], [7.56, 3.459, 5.764], [5.317, 6.149, 13.353], [10.188, 4.301, 6.217], [6.195, 4.207, 9.614], [1.618, 2.688, 5.375], [0.97, 7.788, 8.578], [1.853, 6.47, 8.353], [10.074, 9.663, 10.478], [4.386, 8.223, 7.302], [1.332, 4.003, 15.498], [6.209, 0.022, 7.221], [9.822, 0.471, 9.536], [0.701, 8.116, 7.043], [10.209, 9.089, 5.025], [0.091, 5.213, 9.322], [0.821, 2.348, 11.63], [6.171, 10.5, 5.591], [0.667, 1.459, 7.481], [8.262, 5.54, 10.215], [5.717, 9.166, 14.594], [4.264, 7.036, 9.881], [5.818, 1.536, 5.13], [7.659, 10.104, 5.015], [1.819, 3.884, 7.731], [4.148, 8.184, 5.679], [5.887, 1.155, 8.331], [1.2, 8.951, 5.739], [4.926, 4.071, 5.577], [9.696, 1.158, 8.071], [5.078, 9.391, 5.09], [1.152, 7.518, 15.427], [9.75, 4.834, 10.651], [1.77, 10.483, 5.751], [5.759, 2.565, 7.54], [4.171, 4.423, 16.077], [4.325, 2.466, 22.56], [0.325, 9.47, 20.972], [9.45, 4.258, 19.242], [10.187, 1.636, 14.758], [5.575, 9.61, 18.652], [6.991, 7.716, 21.458], [3.783, 8.638, 15.943], [4.328, 5.965, 22.559], [3.182, 0.717, 22.982], [1.364, 9.584, 17.266], [5.624, 7.715, 22.93], [1.292, 5.891, 17.259], [0.327, 5.968, 20.972], [5.576, 9.469, 20.974], [1.204, 3.075, 13.056], [0.372, 4.216, 22.927], [8.101, 2.466, 21.169], [8.104, 5.967, 21.167], [2.674, 4.281, 17.423], [6.283, 7.668, 18.963], [9.584, 7.196, 14.447], [3.675, 6.329, 17.962], [5.331, 5.783, 18.827], [4.467, 7.231, 14.201], [9.666, 0.793, 18.88], [8.432, 4.217, 22.98], [0.022, 6.026, 18.95], [5.573, 2.468, 20.973], [3.184, 7.717, 22.981], [1.649, 0.748, 19.413], [1.397, 7.696, 19.182], [0.322, 2.465, 20.969], [9.577, 2.465, 22.557], [3.181, 4.217, 22.985], [3.662, 9.179, 18.463], [5.623, 4.216, 22.929], [9.58, 9.466, 22.56], [4.282, 3.916, 18.715], [9.576, 5.965, 22.557], [0.375, 0.718, 22.929], [8.168, 4.114, 17.684], [1.74, 4.217, 21.456], [2.854, 9.468, 21.17], [2.666, 0.478, 17.819], [5.576, 5.966, 20.972], [6.795, 4.286, 19.299], [9.619, 2.879, 17.181], [1.54, 4.262, 19.271], [8.434, 0.718, 22.984], [4.327, 9.467, 22.559], [6.99, 0.717, 21.459], [9.201, 5.778, 17.01], [9.417, 0.181, 13.513], [0.071, 5.693, 15.547], [6.249, 5.397, 16.892], [2.851, 2.468, 21.171], [2.854, 5.966, 21.17], [5.697, 2.425, 18.808], [5.624, 0.718, 22.931], [1.74, 0.716, 21.455], [2.446, 7.82, 17.264], [6.538, 9.671, 16.78], [8.102, 9.467, 21.176], [1.742, 7.717, 21.456], [4.588, 1.002, 17.957], [8.433, 7.714, 22.984], [0.374, 7.718, 22.928], [6.99, 4.217, 21.456], [6.93, 2.586, 17.268], [10.35, 9.374, 18.747], [0.235, 2.497, 18.837], [5.829, 5.031, 14.516], [2.575, 5.007, 10.301], [9.842, 5.518, 12.077], [6.698, 0.668, 19.369], [8.531, 0.875, 16.841], [8.963, 9.509, 11.669], [9.3, 7.58, 19.09], [8.58, 7.33, 11.975], [1.939, 2.353, 17.458], [0.122, 9.343, 14.201], [7.925, 7.682, 17.207], [5.383, 4.927, 15.843], [0.118, 8.095, 14.689], [4.628, 8.371, 14.94], [6.638, 9.799, 15.379], [4.252, 5.627, 12.22], [7.859, 4.495, 13.163], [9.278, 9.298, 17.13]]}, "structure_after_r2SCAN": {"cell_angstrom": [10.5, 10.5, 28.0], "elements": "Si O Si O O Si Si O Si O O O O Si O Si O O O O Si O Si O O Si Si Si O O O O Si O O Si O O O Si O O O Si O Si O O O O O O O Si Si O O O O O O O Si Si Si O Si O O Si O O O Hf O O O Hf Hf O Hf O O O O O O O O O O Hf O O O Hf O O O Hf O O O O O Hf O O O Hf O Hf O Hf Hf O Hf O O O O O Hf Hf O Hf Hf O O O Hf O Hf Hf O O Hf O O O Hf O Hf Hf O O O O Ca O O Ca O O Ca B B B B O Ca O", "tags": "000011000110111111111010000111101010110101001101010011001110000000001100122111212212122122211111112122112221221221221211122211112212211221222111111111111111111111", "positions_angstrom": [[4.75, 7.036, 8.362], [2.42, 5.132, 5.616], [0.911, 1.338, 5.881], [9.968, 1.146, 5.112], [7.125, 3.05, 11.794], [7.133, 5.405, 8.996], [4.015, 5.354, 5.994], [6.361, 6.863, 8.572], [9.177, 10.267, 5.545], [10.159, 8.186, 9.532], [7.807, 10.19, 14.562], [8.077, 5.046, 7.715], [9.728, 3.755, 14.316], [3.628, 1.21, 10.342], [4.665, 2.321, 10.952], [2.366, 9.062, 10.761], [10.26, 3.228, 10.612], [0.942, 9.626, 11.27], [4.334, 0.871, 8.894], [2.107, 8.836, 9.171], [1.679, 5.006, 8.93], [4.184, 5.686, 7.603], [3.381, 6.301, 10.997], [8.884, 2.545, 7.827], [4.571, 6.675, 5.206], [6.017, 2.934, 5.969], [1.333, 4.062, 6.21], [6.204, 2.825, 10.544], [2.509, 7.595, 11.51], [6.758, 6.597, 12.693], [3.496, 10.199, 11.038], [9.097, 10.41, 7.185], [0.526, 2.717, 14.252], [2.568, 8.235, 5.225], [2.072, 1.8, 10.508], [8.727, 3.839, 6.854], [10.179, 1.15, 11.969], [6.78, 1.538, 9.618], [7.56, 3.459, 5.764], [5.374, 6.178, 13.339], [10.188, 4.301, 6.217], [6.156, 4.231, 9.594], [1.618, 2.688, 5.375], [0.97, 7.788, 8.578], [1.884, 6.489, 8.359], [10.051, 9.634, 10.424], [4.386, 8.223, 7.302], [1.5, 3.615, 15.249], [6.209, 0.022, 7.221], [9.821, 0.449, 9.509], [0.701, 8.116, 7.043], [10.209, 9.089, 5.025], [0.113, 5.236, 9.301], [0.755, 2.218, 11.427], [6.171, 10.5, 5.591], [0.667, 1.459, 7.481], [8.268, 5.5, 10.204], [5.58, 9.351, 14.329], [4.255, 7.073, 9.876], [5.818, 1.536, 5.13], [7.659, 10.104, 5.015], [1.819, 3.884, 7.731], [4.148, 8.184, 5.679], [5.887, 1.155, 8.331], [1.2, 8.951, 5.739], [4.926, 4.071, 5.577], [9.696, 1.158, 8.071], [5.078, 9.391, 5.09], [1.264, 7.128, 15.055], [9.76, 4.782, 10.59], [1.77, 10.483, 5.751], [5.759, 2.565, 7.54], [4.419, 3.85, 15.773], [4.583, 1.977, 22.189], [0.582, 8.981, 20.601], [9.68, 3.744, 18.928], [10.528, 1.217, 14.576], [5.757, 9.116, 18.361], [7.249, 7.227, 21.086], [3.589, 8.895, 15.626], [4.585, 5.476, 22.188], [3.44, 0.228, 22.611], [1.453, 9.068, 17.02], [5.882, 7.226, 22.559], [1.494, 5.479, 16.908], [0.585, 5.479, 20.6], [5.833, 8.98, 20.602], [1.308, 2.862, 12.822], [0.63, 3.727, 22.556], [8.359, 1.977, 20.797], [8.361, 5.478, 20.796], [2.868, 3.819, 17.055], [6.503, 7.19, 18.612], [9.521, 6.847, 14.462], [3.926, 5.887, 17.494], [5.528, 5.306, 18.478], [4.621, 7.183, 14.394], [9.884, 0.298, 18.672], [8.689, 3.728, 22.608], [0.218, 5.517, 18.604], [5.83, 1.978, 20.602], [3.441, 7.228, 22.61], [1.948, 0.272, 18.999], [1.638, 7.185, 18.843], [0.58, 1.976, 20.598], [9.834, 1.976, 22.185], [3.438, 3.728, 22.613], [3.871, 8.627, 18.107], [5.88, 3.726, 22.558], [9.837, 8.976, 22.189], [4.473, 3.479, 18.401], [9.834, 5.476, 22.186], [0.633, 0.228, 22.558], [8.397, 3.6, 17.383], [1.998, 3.728, 21.085], [3.111, 8.978, 20.798], [2.884, -0.041, 17.275], [5.833, 5.477, 20.601], [7.008, 3.802, 18.96], [9.78, 2.293, 16.907], [1.765, 3.777, 18.887], [8.691, 0.229, 22.613], [4.585, 8.978, 22.187], [7.248, 0.228, 21.087], [9.405, 5.268, 16.746], [9.505, -0.051, 13.376], [0.236, 5.311, 15.259], [6.46, 4.937, 16.6], [3.108, 1.978, 20.8], [3.112, 5.476, 20.799], [5.847, 1.958, 18.462], [5.881, 0.229, 22.56], [1.997, 0.227, 21.084], [2.607, 7.378, 16.965], [6.647, 9.167, 16.435], [8.36, 8.978, 20.805], [2.0, 7.227, 21.084], [4.76, 0.483, 17.694], [8.691, 7.225, 22.612], [0.632, 7.229, 22.557], [7.247, 3.727, 21.084], [7.058, 2.149, 16.927], [10.524, 8.883, 18.465], [0.507, 1.95, 18.484], [5.885, 4.91, 14.291], [2.591, 5.024, 10.302], [9.899, 5.43, 12.035], [6.946, 0.2, 18.975], [8.535, 0.357, 16.809], [8.908, 9.431, 11.56], [9.515, 7.069, 18.769], [8.631, 7.266, 11.868], [2.189, 1.863, 17.053], [0.081, 8.92, 13.904], [8.108, 7.197, 16.771], [5.543, 4.537, 15.584], [0.123, 7.719, 14.49], [4.567, 8.512, 14.779], [6.679, 9.593, 15.09], [4.257, 5.741, 12.232], [7.932, 4.462, 13.114], [9.382, 8.857, 16.886]]}, "run_times": ["melt and quench of 2 cells with the learned potential PET-MAD, 64 runs (162 atoms): 2,116 to 6,489 s each on 4 vCPUs (AMD EPYC, Intel Xeon).", "r²SCAN relaxation, 128 runs (162 atoms): 113 to 1,052 s each on 16 vCPUs (AMD EPYC, Intel Xeon).", "HSE06 single point, 4 runs (162 atoms): 430 to 796 s each on 16 vCPUs (AMD EPYC, Intel Xeon)."]}